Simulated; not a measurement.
{"formula": "BaZn(SeO4)2", "space_group": "R-3", "property": "spin–orbit splittings at the band edges", "method": {"name": "r²SCAN with spin–orbit coupling", "program": "dft", "known_error": "In our tests on 11 semiconductors with no atom heavier than tellurium, r²SCAN's split-off energies were typically 5% under the measured ones (in Carrier and Wei, arXiv:cond-mat/0403409), while its gaps are usually too narrow, and its spin splittings have had only one test against measurement (Sakano et al., arXiv:1205.3005)."}, "notes": ["The bands, and so the gap, were made self-consistent with spin–orbit coupling, with no atom moved.", "The crystal has an inversion, which with time reversal keeps every level twofold, so no band's spins are split.", "Coordinates of k are in the reciprocal axes of the conventional cell.", "The remaining notes are on the crystal's structure and ground state.", "The gap in r²SCAN is typically 20 to 30% too narrow, by our tests."], "structure": {"cell": {"a": 5.031, "c": 22.607}, "sites": [["Ba", "3a", 0, 0, 0], ["Zn", "3b", 0, 0, 0.5], ["Se", "6c", 0, 0, 0.2415], ["O", "6c", 0, 0, 0.3146], ["O", "18f", 0.013, 0.3567, 0.8882]], "relaxed_in": "r²SCAN", "starting_structure": "a calculated one from the Alexandria database"}, "values": {"r²SCAN_gap_without_the_coupling_eV": 4.03, "r²SCAN_gap_with_the_coupling_eV": 4.02, "valence_top_at": "zone-boundary point k = (0, 0, 1.5)", "conduction_bottom_at": "Γ", "valence_spin_splitting_meV": 0, "valence_spin_splitting_coefficient_α_eV_Å": 0, "conduction_spin_splitting_meV": 0, "conduction_spin_splitting_coefficient_α_eV_Å": 0}, "ground_state": {"method": "r²SCAN", "program": "dft", "energy_above_hull_meV_per_atom": 23, "magnetic_order": "none"}, "notes_on_the_results": {"notes": ["Without the coupling, neither edge is a threefold level that lies clear of the other bands, so no split-off energy is given."]}, "run_times": {"this_property": ["r²SCAN+SOC single point with band energies (12 atoms, 64 k-points, with a search for the band edges over many further k-points): 12 s on 16 vCPUs (AMD EPYC)."]}}